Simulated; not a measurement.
{"formula": "CaCoRhGe2", "space_group": "I-4m2", "property": "magnetic moments under pressure", "method": {"name": "r²SCAN, from cells of slightly less and more volume with the shape and atoms relaxed, at 0 K", "program": "dft", "known_error": "In our tests of r²SCAN on three strongly magnetic metals, the net moment's fall with pressure was within 12% of the measured one in two of them, but three times too small in YFe₂, and in 29 crystals whose d ln m/d ln V was 1 or more, another meta-GGA found no magnetic order in half, and typically differed by a factor of two in the rest."}, "notes": ["The remaining notes are on the crystal's structure and ground state.", "r²SCAN puts the magnetic metals Cr, Fe and Co too low in energy beside many of their compounds, so one that has been made can seem unstable, most of all where that element is among its competing phases."], "caution": "The crystal's structure or ground state is in some doubt; see the notes after the results.", "values": {"log_moment_slope_with_log_volume": 14.9, "hydrostatic_bulk_modulus_GPa": 99.7}, "structure": {"cell": {"a": 4.047, "c": 10.379}, "sites": [["Ca", "2a", 0, 0, 0], ["Co", "2c", 0, 0.5, 0.25], ["Rh", "2d", 0, 0.5, 0.75], ["Ge", "4e", 0, 0, 0.3719]], "relaxed_in": "r²SCAN", "starting_structure": "a calculated one from the Open Quantum Materials Database"}, "ground_state": {"method": "r²SCAN", "program": "dft", "energy_above_hull_meV_per_atom": 24, "magnetic_order": "antiferromagnetic", "kind_of_order_is_decided_in_this_method": false}, "notes_on_the_results": {"notes": ["With 2% less and more volume (steps of 0.02 in ln V), and the shape and atoms relaxed, in the same magnetic order, the pressure changes by +2.10 and −1.89 GPa, which is a bulk modulus of 99.7 GPa. Each 1% of volume changes a by 0.30% and c by 0.40%.", "The integral of the spin density's size, which is 0.16 μB per atom, changes by −35.47% when squeezed and by +24.28% when stretched, so d ln m/d ln V is 14.94.", "The remaining notes are on the crystal's structure and ground state.", "The magnetic order is undecided, since the lowest states are too close to rank with confidence. Only some starts reach its moments, and DFT often gives such a metal moments that the real one lacks, so this one's may not be real."]}, "run_times": {"this_property": ["r²SCAN relaxation in a fixed cell, 8 runs (10 atoms, 576 k-points, spin-polarised): from 39 s (1 step) to 85 s (3 steps) on 16 vCPUs (AMD EPYC), summing to 9.7 min."]}}